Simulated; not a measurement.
{"formula": "SrCo6O11", "space_group": "P6_3/mmc", "property": "lattice thermal conductivity", "of": {"temperature_K": 300}, "method": {"name": "the phonons' Boltzmann equation with three-phonon, four-phonon and isotope scattering but none by spins, and wave-like tunnelling between branches, on forces from r²SCAN+U", "program": "The DFT code, phono3py 4.13 and FourPhonon 1.3, with our own scripts for the force constants", "known_error": "In our test of r²SCAN near 300 K on 44 crystals that are bonded in three dimensions, it lay typically 13% above single crystals' measured values and 50% above polycrystals', and one in ten was off by a factor of 2. None of those was a metal or a magnet, or held hydrogen."}, "notes": ["The crystal is taken as perfectly ordered, and any mixing of its elements on one kind of site, as in a solid solution, would usually lower the conductivity, and greatly if their masses differ widely.", "The conductivity is a mean over directions, for the perfect lattice as it is at 0 K, whether or not that survives to this temperature.", "The force constants were fitted to the forces in 20 randomly displaced supercells, with Born charges found by perturbation theory with PBEsol+U, on the crystal as relaxed in that, with a U of 3.32 eV on Co.", "The strongest bonds set the cubic forces' share, which says little of a loosely held atom.", "The carriers' medians are weighted by the heat that each mode carries, and that of the free path needn't be the product of the other two. These medians follow whichever modes still carry the heat, so more scattering can raise them.", "Branches are counted from the lowest at each wavevector.", "The phonons' mesh has 147 wavevectors, and a listed mode's share of the heat is that of all its equivalent wavevectors together. The modes nearest Γ also stand for the longer waves that the mesh misses, so their shares, and those of the lowest frequencies, depend on the mesh.", "Tunnelling between branches is in the conductivity, and is left out of the shares of the heat and of the medians.", "The grains' walls are taken to scatter every phonon. The values by axis within one grain have the bulk crystal's tunnelling.", "An element's sites are numbered in the order in which the structure lists them.", "The heat capacity and the diffusivity too are the vibrations' alone.", "Wavevectors q are in the reciprocal axes of the conventional cell.", "The remaining notes are on the crystal's structure and ground state.", "In our tests on oxides, the gap in r²SCAN with a U missed measured ones by 0.5 eV on average, and was about as often too wide as too narrow.", "r²SCAN+U can choose the wrong magnetic order, or give one to a crystal that really has none."], "structure": {"cell": {"a": 5.594, "c": 12.728}, "sites": [["Sr", "2c", "1/3", "2/3", 0.25], ["Co", "2d", "1/3", "2/3", 0.75], ["Co", "4e", 0, 0, 0.1498], ["Co", "6g", 0.5, 0, 0], ["O", "4f", "1/3", "2/3", 0.5781], ["O", "6h", 0.8574, 0.7148, 0.25], ["O", "12k", 0.176, 0.352, 0.0781]], "relaxed_in": "r²SCAN+U (U = 2.3 eV on Co)", "starting_structure": "a calculated one from the Materials Project"}, "values": {"conductivity_W_per_m_K": 13, "conductivity_by_axis_W_per_m_K": {"a": 14, "b": 14, "c": 9.9}, "isotopically_pure_conductivity_W_per_m_K": 13, "conductivity_in_100_nm_grains_W_per_m_K": 7.8, "conductivity_by_axis_within_one_100_nm_grain_W_per_m_K": {"a": 8.8, "b": 8.8, "c": 5.9}, "frequency_below_which_heat_is_carried_in_100_nm_grains_cm-1": {"50%": 131, "90%": 354}, "percent_of_heat_by_the_lowest_three_branches_in_100_nm_grains": 36, "lattice_thermal_diffusivity_mm2_per_s": 4.2, "isochoric_heat_capacity_MJ_per_m3_K": 3.04, "heat_carriers": {"median_free_path_nm": 59, "median_speed_km_per_s": 4.0, "median_lifetime_ps": 14, "percent_of_heat_capacity_that_carries_half_the_heat": 0.78}, "frequency_below_which_heat_is_carried_cm-1": {"50%": 84, "90%": 278}, "percent_of_heat_by_frequency_cm-1": {"0 to 50": 15, "50 to 100": 47, "100 to 150": 9, "150 to 200": 12, "200 to 250": 5, "250 to 300": 4, "300 to 350": 2, "350 to 400": 3, "over 400": 4}, "percent_of_heat_by_branch": {"1": 20, "2": 17, "3": 15, "4": 4, "5": 8, "6": 0, "7 to 108": 36}, "modes_that_carry_the_most_heat": [{"branch": 3, "at": "q = (1/7, 0, 0)", "equivalent_wavevectors": 6, "frequency_cm-1": 77, "speed_km_per_s": 7.3, "lifetime_ps": 26, "percent_of_heat": 10.3}, {"branch": 5, "at": "q = (1/7, 0, 1/3)", "equivalent_wavevectors": 12, "frequency_cm-1": 94, "speed_km_per_s": 6.3, "lifetime_ps": 14, "percent_of_heat": 6.8}, {"branch": 1, "at": "q = (1/7, 0, 1/3)", "equivalent_wavevectors": 12, "frequency_cm-1": 56, "speed_km_per_s": 4.1, "lifetime_ps": 26, "percent_of_heat": 5.6}, {"branch": 1, "at": "q = (1/7, 0, 0)", "equivalent_wavevectors": 6, "frequency_cm-1": 41, "speed_km_per_s": 4.1, "lifetime_ps": 45, "percent_of_heat": 5.5}, {"branch": 2, "at": "q = (1/7, 0, 0)", "equivalent_wavevectors": 6, "frequency_cm-1": 44, "speed_km_per_s": 4.3, "lifetime_ps": 39, "percent_of_heat": 5.3}, {"branch": 2, "at": "q = (1/7, 0, 1/3)", "equivalent_wavevectors": 12, "frequency_cm-1": 57, "speed_km_per_s": 4.2, "lifetime_ps": 19, "percent_of_heat": 4.2}, {"branch": 3, "at": "q = (0, 0, 1/3)", "equivalent_wavevectors": 2, "frequency_cm-1": 61, "speed_km_per_s": 6.8, "lifetime_ps": 22, "percent_of_heat": 2.5}, {"branch": 2, "at": "q = (0, 0, 1/3)", "equivalent_wavevectors": 2, "frequency_cm-1": 36, "speed_km_per_s": 4.0, "lifetime_ps": 52, "percent_of_heat": 2.1}], "heat_capacity_weighted_anharmonic_linewidth_percent_of_frequency": 0.94, "cubic_forces_at_classical_thermal_displacements_percent_of_harmonic": 12, "four_phonon_percent_of_heat_carrying_phonons_scattering": 5, "tunnelling_percent_of_conductivity": 4}, "ground_state": {"method": "r²SCAN+U", "program": "dft", "energy_above_hull_meV_per_atom": 40, "magnetic_order": "antiferromagnetic", "kind_of_order_is_decided_in_this_method": false}, "notes_on_the_results": {"notes": ["The forces are those of the antiferromagnetic state that was calculated, at 0 K. Its spins or orbitals then have less symmetry than the crystal, so the fit averages the force constants over their domains, and misses the harmonic forces by 0.8%. Heat that the spins carry is left out, and so is their scattering of phonons. That scattering would lower the lattice's part, above all where the spins are disordered. In our test at 300 K, MnF₂, MnO and MnTe, and NiO and Fe₂O₃ with a U, came out at 0.7 to 1.4 times their measured conductivities, but Cr₂O₃ at 3.4 times.", "The conductivity would be 6% higher without four-phonon scattering, and unchanged in the relaxation-time approximation.", "Our own correction for the longest sound waves, which phono3py's mesh samples poorly, gives 17% of the conductivity.", "Tunnelling isn't calculated again for the mean values without four-phonon scattering, with one isotope of each element and in grains, but is held at 0.55 W/(m K).", "By the fitted force constants, the lowest optical mode at Γ is 94 cm⁻¹, moving the atoms mostly perpendicular to c, with 65% of its kinetic energy on Co (55% on Co3 and 10% on Co2) and 35% on O (25% on O3); and the lowest mode of the waves that double the cell, at A, is 53 cm⁻¹, moving the atoms mostly perpendicular to c, with 56% of its kinetic energy on Co (30% on Co3 and 17% on Co2), 28% on O (16% on O3) and 17% on Sr.", "A separate calculation of its harmonic spectrum, by frozen waves, found no imaginary mode at its own wavevectors.", "The remaining notes are on the crystal's structure and ground state.", "Another structure of this formula, one from the Materials Project in space group P6_3/mmc, which starts out like the crystal and relaxes to a lower minimum, lies 15 meV per atom below the crystal."]}, "run_times": {"this_property": ["Drawing of randomly displaced supercells: 5 s on 4 vCPUs (AMD EPYC).", "r²SCAN+U single point, 20 runs (spin-polarised): from 5.4 min (288 atoms, 2 k-points) to 19 min (360 atoms, 2 k-points) on 16 vCPUs (AMD EPYC), summing to 3.5 h.", "r²SCAN+U single point, 4 runs (360 atoms, spin-polarised): from 17 min (2×2×2 k-mesh) to 32 min (12 k-points) on 32 vCPUs (AMD EPYC), summing to 1.8 h.", "PBEsol+U single point, 4 runs (72 atoms, spin-polarised): from 35 s (16 k-points) to 2.1 min (64 k-points) on 16 vCPUs (AMD EPYC), summing to 5.1 min.", "PBEsol+U search for the lowest filling of the orbitals (72 atoms, 4 k-points, spin-polarised, light settings): 3.7 min on 16 vCPUs (AMD EPYC).", "PBEsol+U relaxation (72 atoms, 36 k-points, spin-polarised, 6 steps): 2.1 min on 16 vCPUs (AMD EPYC).", "PBEsol+U single point with band energies, 2 runs (72 atoms, 60 k-points, spin-polarised): 4.4 min (bands at 34 k-points) and 5.2 min (bands at 69 k-points) on 16 vCPUs (AMD EPYC).", "PBEsol+U DFPT permittivity and Born charges with their ground state (72 atoms, 60 k-points, 240-point k-mesh for the field's response in a reduced basis, spin-polarised): 2.0 h on 32 vCPUs (Intel Xeon).", "phono3py and FourPhonon, phonon Boltzmann transport with three-phonon scattering and randomly sampled four-phonon processes, after a fit of force constants to given forces (36 atoms, 147 three-phonon q-points): 4.5 min on 16 vCPUs (AMD EPYC).", "Together these used 185 vCPU-hours."]}}